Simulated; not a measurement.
{"formula": "Bi3(TeO6)(BO3)", "space_group": "P6_3", "property": "relaxed structure and ground state", "method": {"name": "PBE0", "program": "dft", "in_general": "The crystal is relaxed with density functional theory in a plane-wave PAW code, using PBE0, a hybrid functional with a quarter of exact exchange, with spin. DFT starts from a learned potential's guess (PET-MAD or PET-OMat) where that lies near the starting structure, and from the starting structure too where the guess goes far. A few collinear magnetic orders are tried wherever a moment survives, and the relaxation keeps the starting symmetry unless such an order lowers it. All this is at 0 K, for perfectly ordered crystals, without zero-point energy, spin–orbit coupling, a Hubbard U or long-range dispersion forces. Here r²SCAN relaxes each crystal first and searches its magnetic orders. PBE0 then relaxes it again on a coarser k-mesh, and its energy is corrected to the usual mesh by the change that r²SCAN shows between the two. In HSE06, where we tested it, that leaves an error of about 2 meV per atom in an insulator, and up to 20 in a metal. Where both functionals give a crystal no moments and a gap of over 0.15 eV, and r²SCAN shows that the coarser mesh displaces its structure, that is corrected in the same way.", "caveats": ["Here k is in the reciprocal axes of the conventional cell. PBE0 is meant for wide gaps. In our tests, those that it put under 5 eV were 0.5 eV too wide on average, though ZnO's and AgCl's were a little too narrow.", "Spin–orbit coupling, which is left out, may narrow this gap. In our tests on 266 insulators with bismuth, pooled over methods from PBE and r²SCAN to hybrids and G₀W₀, it took 0.45 eV off the gap in the median, and up to 1.7."]}, "values": {"volume_Å3_per_atom": 14.2, "density_g_per_cm3": 7.6, "formation_energy_eV_per_atom": -1.42, "band_gap_eV": 4.82, "least_direct_gap_eV": 4.94, "magnetic_order": "none"}, "structure": {"cell": {"a": 8.819, "c": 5.902}, "sites": [["Bi", "6c", 0.0432, 0.3442, 0], ["B", "2a", 0, 0, 0.1813], ["Te", "2b", "1/3", "2/3", 0.5222], ["O", "6c", 0.0824, 0.1793, 0.6777], ["O", "6c", 0.1262, 0.5844, 0.7073], ["O", "6c", 0.2154, 0.7545, 0.3365]], "relaxed_in": "PBE0", "starting_structure": "a measured one from the Crystallography Open Database", "before_relaxation": {"space_group": "P6_3", "cell": {"a": 8.751, "c": 5.898}, "sites": [["Bi", "6c", 0.0479, 0.3462, 0], ["B", "2a", 0, 0, 0.1819], ["Te", "2b", "1/3", "2/3", 0.5256], ["O", "6c", 0.0804, 0.1813, 0.6736], ["O", "6c", 0.126, 0.5853, 0.7111], ["O", "6c", 0.2135, 0.7536, 0.339]]}}, "measured": ["Measured at an unlisted temperature: a = 8.751 Å and c = 5.898 Å (Xia et al., Journal of the American Chemical Society, 2016; COD 4125285). The relaxed volume is 1.6% larger. In the measured cell, the relaxed fractional coordinates put every atom within 0.05 Å of its measured place."], "notes_on_the_results": {"notes": ["Relaxed Bi₃(TeO₆)(BO₃): space group P6_3, 28 atoms in the primitive cell, 14.20 Å³ per atom, 7.60 g/cm³", "Neighbours: Bi has 6 O at 2.21 to 2.54 Å. B has 3 O at 1.37 Å. Te has 6 O (3 at 1.92 and 3 at 1.93 Å) [TeO₆ octahedron, angles 83 to 96°]. O1 has 1 B at 1.37 Å and 2 Bi at 2.26 and 2.52 Å. O2 has 1 Te at 1.93 Å and 2 Bi at 2.25 and 2.54 Å. O3 has 1 Te at 1.92 Å and 2 Bi at 2.21 and 2.52 Å.", "Formation energy: −1.420 eV per atom, from rhombohedral Bi (space group R-3m), α-rhombohedral B (space group R-3m), trigonal Te (space group P3_121) and O₂ molecules.", "Magnetism: no moments.", "r²SCAN had relaxed the crystal to 14.05 Å³ per atom.", "Band gap (PBE0): 4.82 eV, indirect, from a point near k = (0, 0, 0.18) to Γ. At their nearest, the two edges' k-points lie 0.19 Å⁻¹ apart. The least direct gap is 4.94 eV, at a point near k = (0, 0, 0.1). Spin–orbit coupling, which is left out, may narrow this gap. In our tests on 266 insulators with bismuth, pooled over methods from PBE and r²SCAN to hybrids and G₀W₀, it took 0.45 eV off the gap in the median, and up to 1.7. On this structure r²SCAN's gap is 3.41 eV, and its least direct gap is 3.52 eV. Here k is in the reciprocal axes of the conventional cell. PBE0 is meant for wide gaps. In our tests, those that it put under 5 eV were 0.5 eV too wide on average, though ZnO's and AgCl's were a little too narrow."]}, "run_times": {"this_calculation": ["r²SCAN single point, 2 runs (28 atoms): 14 s (12 k-points) and 35 s (36 k-points, spin-polarised) on 4 vCPUs.", "r²SCAN single point, 2 runs (28 atoms, 175 k-points): 10 to 12 s each on 16 vCPUs (AMD EPYC).", "r²SCAN relaxation (28 atoms, 36 k-points, 7 steps): 17 s on 16 vCPUs (AMD EPYC).", "PBE0 relaxation (28 atoms, 12 k-points, 7 steps): 3.0 min on 16 vCPUs (Intel Xeon).", "r²SCAN single point with band energies (28 atoms, 36 k-points, bands at 53 k-points): 23 s on 16 vCPUs (AMD EPYC).", "r²SCAN single point with band energies (28 atoms, 36 k-points, bands at 10 k-points): 52 s on 4 vCPUs (Intel Xeon).", "PBE0 single point with band energies (28 atoms, 36 k-points, bands at 3 k-points): 1.8 min on 16 vCPUs (AMD EPYC).", "Together these used 1.7 vCPU-hours."]}}